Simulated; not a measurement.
{"formula": "GaAl3N4", "space_group": "P-43m", "property": "point defect", "of": {"defect": "interstitial H"}, "method": {"name": "r²SCAN supercell at one k-point, searched from several starting structures in PBEsol, corrected for its size, and set against HSE06's band edges", "program": "VASP 6.6.1, with our DFT code for the band edges and the permittivity, and pydefect 0.10.1 for the correction", "known_error": "Hydrogen's levels were 0.07 eV from measured ones on average in eight semiconductors, though in wide gaps it came out deep where a shallow state is also seen; formation energies were 0.5 eV off for Schottky and Frenkel pairs, nearly all in halides, and a like calculation of neutral oxygen vacancies was 0.8 eV off."}, "notes": ["Charges from +1 to −1 were calculated, in a supercell of 72 atoms whose images lie 9.8 Å apart. There, at one mean-value k-point, away from Γ, VASP relaxed ten defect structures with PBEsol, and then, with r²SCAN, the best at each charge that the defect held. A relaxation stops, often at its first step in the second functional, once it is predicted to gain under 4 meV more in the first or 8 meV in the second, and that gain is counted. One that runs out of steps may have up to 50 meV left. The size correction (after Kumagai and Oba) uses a static permittivity of 8.4.", "Aligned by the mean electrostatic potential, HSE06's valence-band top lies 0.65 eV below r²SCAN's, and its conduction-band bottom 0.01 eV below r²SCAN's, whose gap is 4.00 eV with the supercell's settings. Unless it is said below, a deep level stays put while those edges move, so its depth changes by that edge's shift.", "Only its likeliest places were calculated, so a lower one may have been missed. Only the nearest neighbours are listed, so longer bonds may be left out. HSE06 often makes so wide a gap too narrow, by a few tenths of an eV or, in the widest, by over 2 eV, so levels may lie further from one edge or both than is given, and one just inside the true gap may be missed. The edges' error also passes into the formation energies of charged states, and of those with a shallow or localised carrier.", "The remaining notes are on the crystal's structure and ground state.", "The gap in r²SCAN is typically 20 to 30% too narrow, by our tests."], "caution": "The crystal's structure or ground state is in some doubt; see the notes after the results.", "structure": {"cell": {"a": 4.401}, "sites": [["Ga", "1a", 0, 0, 0], ["Al", "3c", 0, 0.5, 0.5], ["N", "4e", 0.2555, 0.2555, 0.2555]], "relaxed_in": "r²SCAN", "starting_structure": "a calculated one from the Open Quantum Materials Database"}, "values": {"host_band_gap_eV": 4.63, "stable_charges": [1, -1], "transition_levels": [{"charges": "+1/-1", "above_valence_band_eV": 3.07, "below_conduction_band_eV": 1.56}], "formation_energy_with_fermi_level_at_valence_band_top_eV": {"+1": -0.34, "0": 3.62, "-1": 5.81}, "formation_energy_with_fermi_level_in_mid_gap_eV": 1.98, "growth_for_these_energies": {"favours_the_defect": "most", "chemical_potentials_from_elements_at_0_K_eV": {"H": -0.71}, "in_equilibrium_with": ["H₂ gas at 1000 K and 1 bar"]}}, "ground_state": {"method": "r²SCAN", "program": "our DFT code", "energy_above_hull_meV_per_atom": 20, "magnetic_order": "none"}, "notes_on_the_results": {"notes": ["The level (+1/−1) takes more than one electron at once (negative U), and there the charge 0 lies 0.89 eV higher.", "At a charge of +1, it has 1 N at 1.05 Å. At a charge of −1, it has 3 Al at 1.77 Å and 1 Ga at 1.87 Å.", "H₂ is taken as no richer than at 1000 K and 1 bar, and all else is at 0 K. With the Fermi level less than 0.34 eV above the valence-band top its energy is below zero, so it would form until it had pushed the Fermi level back.", "The remaining notes are on the crystal's structure and ground state.", "Another structure of this formula, one from Alexandria in space group Pmn2_1, lies 18 meV per atom below the crystal."]}, "run_times": {"this_property": ["Our DFT code, r²SCAN single point (8 atoms, 5×5×5 k-mesh): 5 s on 4 vCPUs (AMD EPYC).", "Our DFT code, HSE06 single point with band energies (8 atoms, 54 k-points, bands at 1 k-point): 8 s on 16 vCPUs (AMD EPYC).", "Our DFT code, r²SCAN single point with band energies (8 atoms, 256 k-points, bands at 4 k-points): 6 s on 4 vCPUs (AMD EPYC).", "Our DFT code, r²SCAN DFPT Γ-point phonons, permittivity and Born charges with their ground state (8 atoms, 5×5×5 k-mesh, further k-points of its own for the field's response): 20 s on 4 vCPUs (AMD EPYC).", "pydefect, finite-size charge corrections, 13 runs: 2 to 5 s each on 4 vCPUs, summing to 45 s.", "Its runs, timed or not, include those on the perfect crystal, and any on an element, but not those behind its hull of competing phases."]}}